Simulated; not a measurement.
{"fragment": "CH3CH2CH2CH", "formula": "C4H8", "face": "Ru(10-15)", "about": "Part of a network of reactions for the thermal atomic layer deposition of Ru on itself. The slab was cut from the crystal at rev-vdW-DF2's lattice (a = 2.711, c = 4.276 Å), and is 7.2 Å thick, with its lowest 50% of atoms held. It has narrow (0001) terraces, between steps of both close-packed sorts. In rev-vdW-DF2's tests of this slab with Cl, CO and an adatom, a finer k-mesh than the energies' moved an energy of adsorption by up to 0.01 eV (0.6%), a wider cell (where the site was the same) by 0.01 eV (0.6%), and more held layers by 0.13 eV (7.0%), where the percentages are of those energies' mean size.", "method": "Plane-wave PAW DFT. rev-vdW-DF2 made the structures and vibrations, from starts that learned potentials proposed, and r²SCAN+rVV10, optB88-vdW and RPBE are single points on those structures. optB88-vdW is close kin to rev-vdW-DF2, so their agreement shows little, and RPBE has no dispersion, so it binds large fragments too weakly. A star marks what is adsorbed. Each fragment is alone in its cell on a clean face, where a film that grows is crowded and rough. Energies are electronic, with no zero-point energy unless they say so. The slab is Ru80, with its lowest 40 atoms held, in a cell of 1.35 nm² by 25 Å, with a dipole correction. Its k-mesh is 2×2 shifted for structures and 3×3 for energies, which are extrapolated from a Gaussian smearing of 0.2 eV. Each energy had a search for lower electronic states. rev-vdW-DF2's also tested for a magnet, and the other methods have spin only where it found one. Free molecules and solids were relaxed in rev-vdW-DF2 too, in cells and meshes of their own, and each method has one cutoff for them and the slab. Atoms count as bonded within 1.22 times the sum of their covalent radii plus 0.1 Å, and hollows of different stacking aren't told apart. Wavenumbers are with the slab held still, so by the reduced mass the stretch of a bond to one of its atoms is too low, by up to about half where that atom is much the lighter.", "search": "The learned potential PET-MAD relaxed 112 starts, which were made by docking it at random sites. It then tried 64 changes to the lowest. Another learned potential relaxed 144 more starts. DFT relaxed 5 of the proposed structures.", "known_errors": ["Against 9 binding energies of H, O and small molecules on Ru, Rh and Ir, derived from measurements, the mean absolute error was 0.33 eV (29% of the mean size) in rev-vdW-DF2, 0.49 (43%) in r²SCAN+rVV10, 0.33 (29%) in optB88-vdW and 0.29 (25%) in RPBE. In rev-vdW-DF2, all of them were too strong. RPBE's error is mostly that of NH₃ and two alkanes, which it binds too weakly or not at all. In rev-vdW-DF2, 7 differences between them of over 0.2 eV (0.61 on average) were 25% off, and 100% had the right sign. So rev-vdW-DF2 missed our pass mark (0.2 eV and 25%, with differences under 50% off and 85% right in sign). Trends between faces are barely tested. No measured case had a halogen, a precursor or a large ligand, or was on Mo or a compound.", "A random 75 early fragments were searched again, about three times as hard and from another seed. In rev-vdW-DF2 that found a state over 0.1 eV lower (3% of a mean formation energy) in 6 of them, by at most 0.8 eV. The larger ones among them had had about 50 to 65 starts on PET-MAD, where later ones have 112."], "first_starts_that_became_something_else_on_PET-MAD": {"CH3CH2CH2C* + H*": 6, "cyclo[CH(CH3)CH2CH2]*": 1, "CH3CH2CHCH2*": 1}, "formation_energy_eV": {"reaction": "4 CH4(g) → CH3CH2CH2CH* + 4 H2(g)", "rev-vdW-DF2": 1.94, "r²SCAN+rVV10": 2.07, "optB88-vdW": 1.98, "RPBE": 3.38, "range": "1.44 eV, 61% of their mean size (0.13 eV without RPBE)", "signs": "agree"}, "in_rev-vdW-DF2": {"bonded": "C to 2 Ru; C to 1 Ru; H to 1 Ru", "bonds_to_the_slab_Å": {"C1–Ru(s)": [2.01, 2.07], "C3–Ru(s)": [2.39], "H4–Ru(s)": [1.89]}, "own_bonds_Å": {"C1–C3": 1.49, "C3–H4": 1.2, "C3–C6": 1.53, "C6–C9": 1.52}, "bader_charge_e": -0.31, "bader_charges_e": {"C1": -0.39, "C3": -0.03, "C6": 0.06, "C9": 0.02}, "work_function_eV": {"clean": 4.87, "with_it": 4.4}, "d_band_centre_of_the_bonded_atoms_when_clean_eV": -1.36, "largest_move_of_a_slab_atom_Å": 0.12, "wavenumbers_cm-1": "48 58 110 158 232 243 310 406 471 479 640 674 791 850 984 997 1049 1075 1118 1176 1206 1259 1294 1365 1385 1438 1442 1503 1955 2701 2924 2933 2943 2949 2986 3006", "poses_and_their_eV_above_it_on_the_structures_mesh": [["C to 2 Ru; C to 1 Ru; H to 1 Ru", 0.0], ["C to 2 Ru; C to 1 Ru", 0.01], ["C to 2 Ru; C to 1 Ru; H to 1 Ru", 0.03], ["C to 2 Ru", 0.04], ["C to 3 Ru; H to 1 Ru (×2); C to 1 Ru", 0.05]], "structure_Å": "C1 0.00 0.00 1.49; H2 -0.99 -0.22 1.92; C3 0.88 0.93 2.25; H4 0.93 1.99 1.69; H5 0.41 1.25 3.20; C6 2.35 0.57 2.44; H7 2.77 0.21 1.47; H8 2.41 -0.32 3.10; C9 3.20 1.71 2.97; H10 3.19 2.57 2.27; H11 4.25 1.40 3.08; H12 2.85 2.06 3.95; Ru(s) 0.07 1.52 0.08; Ru(s) 0.41 -1.35 0.06"}, "run_times": ["a search for a fragment's poses with the learned potential PET-MAD (92 atoms): 459 s on 16 vCPUs (AMD EPYC).", "relaxations with a learned potential, and not DFT (92 atoms): 21 s on one shared H100.", "rev-vdW-DF2 relaxation of a slab, 6 runs (80 to 92 atoms): 45 to 1,689 s each on 16 vCPUs (AMD EPYC, Intel Xeon).", "rev-vdW-DF2 single point on a slab, with a search for lower electronic states, 3 runs (80 to 92 atoms): 31 to 1,829 s each on 16 vCPUs (AMD EPYC, Intel Xeon).", "r²SCAN+rVV10 single point on a slab, with a search for lower electronic states, 2 runs (80 to 92 atoms): 170 to 446 s each on 16 vCPUs (AMD EPYC, Intel Xeon).", "optB88-vdW single point on a slab, with a search for lower electronic states, 2 runs (80 to 92 atoms): 45 to 106 s each on 16 vCPUs (AMD EPYC, Intel Xeon).", "RPBE single point on a slab, with a search for lower electronic states, 2 runs (80 to 92 atoms): 39 to 105 s each on 16 vCPUs (AMD EPYC, Intel Xeon).", "rev-vdW-DF2 force constants of an adsorbate by finite differences in the DFT code, 2 runs (92 atoms): 748 to 1,443 s each on 16 vCPUs (AMD EPYC, Intel Xeon)."]}